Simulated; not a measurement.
{"formula": "SrCaSb4", "space_group": "Pm", "property": "Mössbauer parameters", "of": {"nucleus": "121Sb"}, "method": {"name": "r²SCAN+rVV10", "program": "dft", "known_error": "In our tests its isomer shifts missed 16 measured ones by 0.5 mm/s on average, and its quadrupole couplings missed 83 measured ones of various elements, three of them Sb's, by 10% in the median."}, "notes": ["The parameters are for atoms at rest. Velocities are for the γ ray of 37.13 keV. The coupling is eQVzz, for the ground level's tabulated quadrupole moment Q of −543 mb (Stone, IAEA, INDC(NDS)-0833, 2021). A site's number counts its element's sites in the structure's order.", "The isomer shift is against InSb, from the density at the nucleus by a straight line that is fitted to the measured shifts of 16 sites. In our tests that line put InSb itself at +0.47 mm/s, and not at zero. How well it ranks similar crystals hasn't been tested.", "Spin–orbit coupling is left out, which can move the gradients at and beside Sb. In our tests it moved some heavy elements' by next to nothing, and Bi's in Bi₂Se₃ by over half."], "structure": {"cell": {"a": 4.805, "b": 4.25, "c": 9.224, "beta": 105.08}, "sites": [["Sr", "1a", 0, 0, 0], ["Ca", "1b", 0.1331, 0.5, 0.4299], ["Sb", "1a", 0.3661, 0, 0.7243], ["Sb", "1a", 0.597, 0, 0.3413], ["Sb", "1b", 0.5558, 0.5, 0.1175], ["Sb", "1b", 0.7552, 0.5, 0.6875]], "relaxed_in": "r²SCAN+rVV10", "starting_structure": "a calculated one from the Open Quantum Materials Database"}, "values": {"sites": {"Sb1": {"isomer_shift_mm_per_s": -1.34, "quadrupole_coupling_mm_per_s": 18.14, "Vzz_1e21_V_per_m2": -41.4, "asymmetry": 0.22, "Vzz_axis": "at 89° to its shortest bond (to Sb)"}, "Sb2": {"isomer_shift_mm_per_s": -1.42, "quadrupole_coupling_mm_per_s": 21.23, "Vzz_1e21_V_per_m2": -48.4, "asymmetry": 0.1, "Vzz_axis": "at 89° to its shortest bond (to Sb)"}, "Sb3": {"isomer_shift_mm_per_s": -0.62, "quadrupole_coupling_mm_per_s": 18.38, "Vzz_1e21_V_per_m2": -41.9, "asymmetry": 0.03, "Vzz_axis": "at 90° to its shortest bond (to Sb)"}, "Sb4": {"isomer_shift_mm_per_s": -1.3, "quadrupole_coupling_mm_per_s": 15.5, "Vzz_1e21_V_per_m2": -35.3, "asymmetry": 0.27, "Vzz_axis": "at 89° to its shortest bond (to Sb)"}}, "mean_isomer_shift_mm_per_s": -1.17}, "ground_state": {"method": "r²SCAN+rVV10", "program": "dft", "energy_above_hull_meV_per_atom": 3, "magnetic_order": "none"}, "notes_on_the_results": {"notes": ["By Löwdin's projections, Sb1's valence shell holds 1.68 s and 3.43 p electrons, of which the p orbital along the axis of Vzz holds 1.46 electrons, and the two across it 0.99 each on average; Sb2's valence shell holds 1.69 s and 3.50 p electrons, of which the p orbital along the axis of Vzz holds 1.52 electrons, and the two across it 0.99 each on average; Sb3's valence shell holds 1.59 s and 3.54 p electrons, of which the p orbital along the axis of Vzz holds 1.48 electrons, and the two across it 1.03 each on average. These counts move charge from anions to cations, so they compare only between sites with like neighbours, and to about 0.03 electron. In our tests such counts followed large changes of a gradient, but not always those of about 10%. In a few test crystals an s electron was worth about −19 mm/s of shift, and a p electron +1."]}, "run_times": {"this_property": ["r²SCAN+rVV10 single point with electric field gradients, 2 runs (6 atoms): 21 s (1,040 k-points) and 34 s (2,184 k-points) on 16 vCPUs (AMD EPYC).", "r²SCAN+rVV10 single point (6 atoms, 480 k-points): 19 s on 16 vCPUs (AMD EPYC).", "Together these used 20 vCPU-minutes."]}}